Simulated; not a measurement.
{"formula": "SbI3", "space_group": "R-3", "property": "point defect", "of": {"defect": "Zr on Sb's site"}, "method": {"name": "HSE06 supercell at one k-point, with the atoms held where r²SCAN+rVV10 left them after a search in PBEsol, and corrected for its size", "program": "VASP 6.6.1, with our DFT code for the band gap and the permittivities, and pydefect 0.10.1 for the correction"}, "notes": ["Charges from +1 to −3 were calculated, in a supercell of 48 atoms whose images lie 13.3 Å apart. There, at one mean-value k-point, away from Γ, VASP relaxed 23 defect structures with PBEsol, and then, with r²SCAN+rVV10, the best at each charge that the defect held. A relaxation stops, often at its first step in the second functional, once it is predicted to gain under 4 meV more in the first or 8 meV in the second, and that gain is counted. One that runs out of steps may have up to 50 meV left. The size correction (after Kumagai and Oba) uses a static permittivity of 7 to 22 by axis.", "Each charge's spin was chosen at a k-point that splits degenerate levels, and in PBEsol unless another came close there, so a higher one may be the true one. Only the nearest neighbours are listed, so longer bonds may be left out.", "The remaining notes are on the crystal's structure and ground state.", "The gap of a halide in r²SCAN+rVV10 is typically 25 to 35% too narrow, by our tests.", "With spin–orbit coupling a gap in r²SCAN+rVV10 is usually too narrow, so it needn't be nearer the real one than the gap without."], "caution": "Some of these results are doubtful; see the notes after them.", "values": {"host_band_gap_eV": 2.61, "stable_charges": [1, -1, -2, -3], "further_charges_may_be_stable": true, "transition_levels": [{"charges": "+1/-1", "above_valence_band_eV": 1.82, "below_conduction_band_eV": 0.8}, {"charges": "-1/-2", "above_valence_band_eV": 2.06, "below_conduction_band_eV": 0.55}, {"charges": "-2/-3", "above_valence_band_eV": 2.36, "below_conduction_band_eV": 0.25}]}, "structure": {"cell": {"a": 7.424, "c": 20.703}, "sites": [["Sb", "6c", 0, 0, 0.1683], ["I", "18f", 0.0058, 0.3366, 0.919]], "relaxed_in": "r²SCAN+rVV10", "starting_structure": "a measured one from the Crystallography Open Database"}, "ground_state": {"method": "r²SCAN+rVV10", "program": "our DFT code", "energy_above_hull_meV_per_atom": 0, "magnetic_order": "none"}, "notes_on_the_results": {"notes": ["VASP then ran HSE06 on six of the defect's structures and on the perfect cell, with the atoms held. Those are the states that were stable in r²SCAN or might become so, with any other spin that lay lowest in PBEsol but that neither of the two could hold, and the hybrid hasn't tested any other charge. The valence-band top is the perfect cell's highest level, moved by r²SCAN's step from its k-point to the true top, and the gap of 2.6 eV is HSE06's by our DFT code. These values leave out spin–orbit coupling, which narrows the ground state's gap by 0.41 eV.", "As the Fermi level rises through the gap, the defect's charge goes from +1 to −1, then −2, then −3. (+1/−1) lies 1.82 eV above the valence-band top and 0.80 eV below the conduction-band bottom. It takes more than one electron at once, but there the charge 0 lies 0.02 eV higher, so near that a negative U isn't shown. (−1/−2) lies 2.06 eV above the valence-band top and 0.55 eV below the conduction-band bottom. (−2/−3) lies 2.36 eV above the valence-band top and 0.25 eV below the conduction-band bottom.", "Counting from the valence-band top, the study from r²SCAN+rVV10's energies, in the same gap, has (+1/0) at 1.77 eV; (0/−1) at 1.82 eV; (−1/−2) at 2.01 eV; (−2/−3) at 2.37 eV. That study's energy at a charge of 0 isn't plain r²SCAN's, whose self-interaction tends to spread a carrier. The trapped electron's energy is taken from its orbital, as calculated in the same structure without that carrier.", "At a charge of +1, it has 6 I at 2.86 to 2.91 Å, where Sb had 6 I at 3.00 to 3.07 Å. At a charge of −1, it has 6 I at 2.89 to 3.09 Å and 1 Sb at 3.01 Å, where Sb had 6 I at 3.00 to 3.07 Å, and lies 0.5 Å off the site, and one Sb atom has moved 0.8 Å towards the defect's site. At a charge of −2, with one unpaired electron and 56% of the atoms' spin on one Zr, it has 1 Sb at 2.82 Å and 6 I at 2.93 to 3.12 Å, where Sb had 6 I at 3.00 to 3.07 Å, and lies 0.4 Å off the site, and one Sb atom has moved 1.0 Å towards the defect's site. At a charge of −3, with two unpaired electrons and 56% of the atoms' spin on one Sb and one Zr, it has 1 Sb at 2.78 Å and 6 I at 2.91 to 3.10 Å, where Sb had 6 I at 3.00 to 3.07 Å, and lies 0.5 Å off the site, and one Sb atom has moved 1.0 Å towards the defect's site.", "With self-interaction taken out, the study in r²SCAN traps an electron 0.84 eV from the conduction-band bottom, at a charge of 0. Methods can differ by half an eV or more on such a carrier, even on one structure.", "Where Zr has a partly filled d or f shell, its levels are less sure, since its structures and spins come from semilocal functionals, and a hybrid too can misplace such a shell. That near the conduction-band bottom, and at so high a charge, (−2/−3) may not lie in the gap at all, given the error of the correction for the cell's size.", "In r²SCAN another spin lay about as low at a charge of −3. The hybrid may not have been run with that spin, so such a charge may be more stable than it seems here.", "In the study in r²SCAN, the last electron at a charge of −3 is bound hardly more deeply, if at all, than one that traps itself in the perfect crystal, which gains 0.41 eV with its self-interaction avoided. So it may belong or pass to the host, and that charge may not be stable. HSE06 often makes so wide a gap too narrow, by a few tenths of an eV or, in the widest, by over 2 eV, so levels may lie further from one edge or both than is given, and one just inside the true gap may be missed."], "on_the_method": {"known_error": "Twenty donors' levels were 0.13 eV from measured ones on average, but the eight deeper than 0.1 eV were 0.3 off and the worst 1.2."}}, "run_times": {"this_property": ["Our DFT code, r²SCAN single point, 2 runs (8 atoms): 9 s (3×3×3 k-mesh) and 13 s (5×5×5 k-mesh) on 4 vCPUs (AMD EPYC).", "Our DFT code, r²SCAN single point with band energies, 3 runs (8 atoms, 3×3×3 k-mesh): from 11 s (bands at 15 k-points) to 17 s (bands at 51 k-points) on 4 vCPUs (AMD EPYC), summing to 43 s.", "Our DFT code, HSE06 single point with band energies (8 atoms, 3×3×3 k-mesh, bands at 6 k-points): 50 s on 16 vCPUs (AMD EPYC).", "Our DFT code, r²SCAN single point with band energies (8 atoms, 4×4×4 k-mesh, bands at 4 k-points): 12 s on 4 vCPUs (AMD EPYC).", "Our DFT code, r²SCAN DFPT Γ-point phonons, permittivity and Born charges with their ground state (8 atoms, 4×4×4 k-mesh, further k-points of its own for the field's response): 23 s on 16 vCPUs (AMD EPYC).", "pydefect, finite-size charge corrections, 35 runs: 2 to 3 s each on 4 vCPUs, summing to 73 s.", "Its runs, timed or not, include those on the perfect crystal, and the semilocal search for the defect's structures."]}}